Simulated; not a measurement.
{"formula": "La6ScIn2", "space_group": "C2/m", "property": "orbital make-up of the electronic states", "method": {"name": "r²SCAN, with Löwdin's projections of the states", "program": "our DFT code", "known_error": "In our tests on 61 crystals, our DFT code and VASP agreed within 0.05 eV on a centre and 1 point on a share nine times in ten, but another choice of orbitals often changes a share by 10 to 60% of itself, and typically moves a centre by 0.1 eV, or by 0.3 for an early metal's d and 0.7 for a metal's p."}, "notes": ["Our DFT code projects the states on free atoms' orbitals, made orthogonal by Löwdin's method, and our own script averages over energy, so counts and shares are approximate.", "The remaining notes are on the crystal's structure and ground state.", "r²SCAN can give a metal moments that are too large, or that the real one lacks, and can choose the wrong order."], "caution": "The crystal's structure or ground state is in some doubt; see the notes after the results.", "structure": {"cell": {"a": 17.69, "b": 3.792, "c": 9.027, "beta": 101.47}, "sites": [["La", "4i", 0.0903, 0, 0.6058], ["La", "4i", 0.2112, 0, 0.3151], ["La", "4i", 0.3402, 0, 0.0413], ["Sc", "2a", 0, 0, 0], ["In", "4i", 0.4553, 0, 0.7331]], "relaxed_in": "r²SCAN", "starting_structure": "a calculated one from the Alexandria database"}, "values": {"filled_shells": null, "shares_at_the_fermi_level_percent": null}, "ground_state": {"method": "r²SCAN", "program": "our DFT code", "energy_above_hull_meV_per_atom": 63, "magnetic_order": "antiferromagnetic", "kind_of_order_is_decided_in_this_method": false}, "notes_on_the_results": {"notes": ["A run for this analysis departs from the ground state's: a moment differs by 0.30 μB. So one of the two isn't converged, or they are in different states. For that reason its figures, which follow, don't count as the crystal's values. Filled states per atom, of the shells that this analysis covers, with their centre, and in brackets their mean energies around the 10% and the 90% mark: La 5d, 2.3 electrons at −0.96 eV (−2.75 to −0.20); La 4f, 0.1 electrons at −0.62 eV (−1.82 to −0.10); Sc 3d, 1.7 electrons at −1.02 eV (−3.46 to −0.16); In 5s, 1.2 electrons at −5.45 eV (−6.24 to −3.61); In 5p, 2.2 electrons at −1.54 eV (−3.03 to −0.42). Energies are from the Fermi level, and states are counted down to −12 eV, or −17 for La 5d, Sc 3d, In 5s and In 5p. A shell may have gaps between its marks, and a little weight in a distant band can pull either one far out. The d shells of La and Sc are wide enough to take in part of their neighbours' states, so their counts can be too high. The f shell of La is empty in the free atom, so what is counted in it is mixed in from other states, and depends much on the projection.", "A run for this analysis departs from the ground state's: a moment differs by 0.30 μB. So one of the two isn't converged, or they are in different states. For that reason its figures, which follow, don't count as the crystal's values. States at the Fermi level, per eV and per atom of each element: La 5d 0.767, La 4f 0.085, Sc 3d 0.801, In 5s 0.029 and In 5p 0.290. So the states there are 63% La 5d, 7% La 4f, 11% Sc 3d, 1% In 5s, 8% In 5p and 10% in other orbitals. The d shells of La and Sc are wide enough to take in part of their neighbours' states, so their shares can be too high. The f shell of La is empty in the free atom, so its share depends much on the projection. All the states, of both spins, per eV and atom: 0.810 at the Fermi level. Below it they average 1.250 over 0.3 eV and 1.197 over 1.5 eV, and above it 1.202 and 1.461. Within 1.5 eV of the Fermi level, and averaged over about 0.1 eV, that density is highest (2.03) at the upper end of that range. It is lowest (0.81) at the Fermi level.", "The remaining notes are on the crystal's structure and ground state.", "The magnetic order is undecided, since the lowest states are too close to rank with confidence.", "In its magnetic order, a distortion shifts atoms by up to 0.02 Å, which is averaged out in the structure that is given."]}, "run_times": {"this_property": ["Our DFT code, r²SCAN single point with density of states, 3 runs (18 atoms, 576-point k-mesh for the density of states, spin-polarised): from 12 min (80 k-points) to 31 min (288 k-points) on 16 vCPUs (Intel Xeon), summing to 56 min.", "Our DFT code, r²SCAN single point with density of states (18 atoms, 288 k-points, 576-point k-mesh for the density of states, spin-polarised): 7.8 min on 32 vCPUs (Intel Xeon).", "Together these used 19 vCPU-hours."]}}